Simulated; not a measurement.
{"formula": "YFe3", "space_group": "R-3m", "property": "relaxed structure and ground state", "method": {"name": "r²SCAN", "program": "dft", "in_general": "The crystal is relaxed with density functional theory in a plane-wave PAW code, using r²SCAN, a meta-GGA functional, with spin. DFT starts from a learned potential's guess (PET-MAD or PET-OMat) where that lies near the starting structure, and from the starting structure too where the guess goes far. A few collinear magnetic orders are tried wherever a moment survives, and the relaxation keeps the starting symmetry unless such an order lowers it. All this is at 0 K, for perfectly ordered crystals, without zero-point energy, spin–orbit coupling, a Hubbard U or long-range dispersion forces.", "caveats": ["In our tests r²SCAN made most magnetic metals' net moments too large, a few by over half. A weak moment can be several times too large, and even a large one may not be real.", "r²SCAN puts the magnetic metals Cr, Fe and Co too low in energy beside many of their compounds, so one that has been made can seem unstable, most of all where that element is among its competing phases. In our tests, the formation energies of CoSb, Co₂P, Zr₂Co, HfCo₂, FeGe, FeSi and Cr₃Si lay about 0.1 to 0.2 eV per atom above measured ones, but those of Pt's alloys with Cr or Fe (CrPt₃, FePt, FePt₃ and Fe₃Pt) lay about as far below."]}, "notes": ["r²SCAN puts the magnetic metals Cr, Fe and Co too low in energy beside many of their compounds, so one that has been made can seem unstable, most of all where that element is among its competing phases. In our tests, the formation energies of CoSb, Co₂P, Zr₂Co, HfCo₂, FeGe, FeSi and Cr₃Si lay about 0.1 to 0.2 eV per atom above measured ones, but those of Pt's alloys with Cr or Fe (CrPt₃, FePt, FePt₃ and Fe₃Pt) lay about as far below.", "In our tests r²SCAN made most magnetic metals' net moments too large, a few by over half. A weak moment can be several times too large, and even a large one may not be real."], "structure": {"cell": {"a": 5.188, "c": 24.366}, "sites": [["Y", "3a", 0, 0, 0], ["Y", "6c", 0, 0, 0.1421], ["Fe", "3b", 0, 0, 0.5], ["Fe", "6c", 0, 0, 0.3325], ["Fe", "18h", 0.1653, 0.8347, 0.4136]], "relaxed_in": "r²SCAN", "starting_structure": "a calculated one from the Materials Project", "before_relaxation": {"space_group": "R-3m", "cell": {"a": 5.147, "c": 24.315}, "sites": [["Y", "3a", 0, 0, 0], ["Y", "6c", 0, 0, 0.142], ["Fe", "3b", 0, 0, 0.5], ["Fe", "6c", 0, 0, 0.3326], ["Fe", "18h", 0.166, 0.834, 0.4143]]}}, "values": {"volume_Å3_per_atom": 15.77, "density_g_per_cm3": 6.75, "formation_energy_eV_per_atom": 0.011, "cohesive_energy_eV_per_atom": 4.52, "band_gap_eV": 0.0, "magnetic_order": "ferrimagnetic", "net_spin_moment_μB_per_formula_unit": 6.47, "largest_atomic_spin_moment_μB": 2.69}, "notes_on_the_results": {"notes": ["Relaxed YFe₃: space group R-3m, 12 atoms in the primitive cell, 15.77 Å³ per atom, 6.75 g/cm³", "Neighbours: Y1 has 18 Fe (6 at 3.00 and 12 at 3.25 Å) and 2 Y at 3.46 Å. Y2 has 12 Fe (6 at 3.00, 3 at 3.05 and 3 at 3.10 Å) and 4 Y (3 at 3.22 and 1 at 3.46 Å). Fe1 has 6 Fe at 2.58 Å and 6 Y at 3.05 Å [icosahedron]. Fe2 has 9 Fe (3 at 2.45, 3 at 2.47 and 3 at 3.00 Å) and 3 Y at 3.00 Å. Fe3 has 7 Fe at 2.45 to 2.62 Å and 5 Y (2 at 3.00, 1 at 3.10 and 2 at 3.25 Å) [icosahedron].", "Formation energy: 0.011 eV per atom, from hcp Y (space group P6_3/mmc, ferromagnetic in r²SCAN, unlike the real metal; the moments lower it by about 40 meV per atom) and ferromagnetic bcc Fe (space group Im-3m).", "Cohesive energy: 4.52 eV per atom, from free atoms. The elements' own are Y 4.12, Fe 4.67. The calculated values leave out spin–orbit coupling, which lowers the cohesive energy of this crystal by 0.06 eV per atom, to 4.46. That estimate has only the changes in the elements' own cohesive energies.", "Magnetism: ferrimagnetic, with a net moment of 6.47 μB per formula unit (μ₀M = 1.196 T). The moments within atomic spheres, whose radii are about 0.4 of each atom's shortest bond and so grow with it, are Y1 −0.40, Y2 −0.53, Fe1 2.56, Fe2 2.69, Fe3 2.68 μB.", "This is the lowest state found from 15 collinear starts. On the structure relaxed from parallel spins, rougher runs with fewer k-points give the states these energies in meV per Fe, by the share of pairs that are opposed: parallel on Fe1, Fe2 and Fe3 with Y2 opposed, 0; none of Fe2–Fe3 at 2.45 Å, none at 2.47 Å and all of Fe1–Fe3 at 2.58 Å, +96; none of Fe2–Fe3 at 2.45 Å, all at 2.47 Å and none of Fe1–Fe3 at 2.58 Å, +119; all of Fe2–Fe3 at 2.45 Å, none at 2.47 Å and none of Fe1–Fe3 at 2.58 Å, +123. With each relaxed and with the full k-points, the best other state whose large spins aren't parallel lies 92 meV per Fe higher. The list leaves out further states, from +185 up.", "Band gap (r²SCAN): none, so it is a metal. The density of states at the Fermi level, averaged over about 0.1 eV, is 0.58 per eV per atom. Its spin polarisation is 47%, in favour of the minority spin."]}, "run_times": {"this_calculation": ["r²SCAN single point, 2 runs (12 atoms, spin-polarised): 22 s (196 k-points, light settings) and 24 s (64 k-points) on 4 vCPUs.", "r²SCAN relaxation, 4 runs (12 atoms, spin-polarised): from 15 s (196 k-points, 5 steps) to 19 s (500 k-points, 4 steps) on 16 vCPUs (AMD EPYC), summing to 69 s.", "r²SCAN relaxation (24 atoms, 98 k-points, spin-polarised, 6 steps): 4 s on one H100 GPU.", "r²SCAN single point, 14 runs: from 15 s (12 atoms, 196 k-points, spin-polarised, light settings) to 2.3 min (24 atoms, 100 k-points, spin-polarised, light settings) on 4 vCPUs, summing to 11 min.", "r²SCAN single point, 3 runs (spin-polarised): from 9 s (12 atoms, 500 k-points) to 15 s (12 atoms, 196 k-points, light settings) on 16 vCPUs, summing to 34 s.", "r²SCAN single point (24 atoms, 256 k-points, spin-polarised): 3 s on one H100 GPU.", "r²SCAN single point with band energies (12 atoms, 500 k-points, bands at 150 k-points, spin-polarised): 23 s on 16 vCPUs (AMD EPYC).", "Together these used 82 vCPU-minutes and 8 s of an H100."]}}